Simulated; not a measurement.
{"formula": "TmNi2B2C", "space_group": "I4/mmm", "property": "the elastic constants, and the bulk, shear and Young's moduli, in a hybrid", "method": {"name": "small strains in a hybrid, starting from the crystal as relaxed in r²SCANh", "program": "dft", "run_in": "r²SCANh", "in_general": "The crystal is strained slightly along each independent direction, in the hybrid that relaxed it and its own magnetic order. Each cell's atoms are relaxed on a coarse k-mesh, and r²SCAN's change of stress on a fine one corrects for that, except in a magnetic or correlated insulator, or where a strain nearly closes r²SCAN's gap. The moduli are Hill's means at 0 K. The DFT code relaxes the crystal and each strained cell's atoms, and gives the stresses. Our own scripts combine them and fit the constants.", "caveats": ["Those differ slightly, which adds to the error of any difference between the runs, and can by itself fail a check.", "Our PAW files hold the 4f electrons of Tm in the core, as those of a trivalent ion, so its 4f moments and levels are left out unless a method treats that shell by name."]}, "caution": "Some of these results are doubtful; see the notes after them.", "structure": {"cell": {"a": 3.464, "c": 10.412}, "sites": [["Tm", "2a", 0, 0, 0], ["Ni", "4d", 0, 0.5, 0.25], ["B", "4e", 0, 0, 0.3576], ["C", "2b", 0, 0, 0.5]], "relaxed_in": "r²SCANh", "starting_structure": "a calculated one from the Materials Project"}, "values": {"bulk_modulus_in_GPa": 204, "shear_modulus_in_GPa": 81, "Young's_modulus_in_GPa": 214}, "notes_on_the_results": {"notes": ["The DFT code strained the relaxed crystal in r²SCANh. Its largest moment is 0.17 μB. Its stresses are corrected for a coarse k-mesh by runs of r²SCAN. r²SCAN has next to no gap there, so a second coarse mesh checks that correction. With unscreened exchange a metal's shear constants may be further off.", "Elastic constants in GPa (atoms relaxed under strains of about 2%, x along a and y in the plane of a and b): C₁₁ = 306, C₁₂ = 165, C₁₃ = 151, C₃₃ = 295, C₄₄ = 66.1, C₆₆ = 143.", "A polycrystal, by Hill's mean: bulk modulus 204 GPa, shear modulus 80.9 GPa, Young's modulus 214 GPa, Poisson's ratio 0.33.", "With 486 k-points on the coarse mesh in place of 243, the bulk and shear moduli are 204 and 79.8 GPa, and single strains' stiffnesses move by up to 6%.", "Held at r²SCANh's lattice and not its own, and with its atoms relaxed, r²SCAN gives a bulk modulus of 208 GPa and a shear modulus of 82.6 GPa."], "on_the_method": {"caveats": ["The DFT code strained the relaxed crystal in r²SCANh. Its largest moment is 0.17 μB. Its stresses are corrected for a coarse k-mesh by runs of r²SCAN.", "r²SCAN has next to no gap there, so a second coarse mesh checks that correction. With unscreened exchange a metal's shear constants may be further off.", "With 486 k-points on the coarse mesh in place of 243, the bulk and shear moduli are 204 and 79.8 GPa, and single strains' stiffnesses move by up to 6%."]}}, "run_times": {"this_calculation": ["r²SCAN relaxation in a fixed cell for the elastic constants, 10 runs (6 atoms, 20×20×20 k-mesh, spin-polarised): from 73 s to 9.7 min (both of those: 3 steps) on 16 vCPUs, summing to 37 min.", "r²SCANh relaxation in a fixed cell for the elastic constants, 8 runs (6 atoms, 243 k-points, spin-polarised): from 2.5 min (4 steps) to 6.4 min (5 steps) on 16 vCPUs, summing to 33 min.", "r²SCAN single point for the elastic constants, 14 runs (6 atoms): from 9 s (243 k-points) to 28 s (486 k-points, spin-polarised) on 4 vCPUs (Intel Xeon), summing to 3.7 min.", "r²SCAN single point for the elastic constants, 7 runs (6 atoms, 20×20×20 k-mesh): from 10 s to 3.7 min (spin-polarised) on 16 vCPUs, summing to 11 min.", "r²SCANh single point for the elastic constants, 5 runs (6 atoms, 486 k-points): from 91 s to 5.2 min (spin-polarised) on 16 vCPUs (AMD EPYC), summing to 17 min.", "Together these used 26 vCPU-hours."]}}